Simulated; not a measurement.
{"formula": "Rb2TlBiO4", "space_group": "I-4", "property": "Bader charges", "method": {"name": "r²SCAN, with Bader's analysis of the density", "program": "our DFT code", "known_error": "In our tests on over 100 crystals, our DFT code's and VASP's mean charges of an element differed by 0.01 e in the median, and by about 0.3 e at most, in perchlorates, where our DFT code's match a calculation with all the electrons."}, "notes": ["A Bader charge is not an oxidation state: in a salt it's usually smaller, and in an alloy it also counts how the atoms share the space.", "Our own script averages the atoms' charges, and gives any maximum of the density on a bond between two like atoms of a non-metal or metalloid to those atoms.", "The values leave out spin–orbit coupling.", "The remaining notes are on the crystal's structure and ground state.", "The gap in r²SCAN is typically 20 to 30% too narrow, by our tests.", "With spin–orbit coupling a gap in r²SCAN is usually too narrow, so it needn't be nearer the real one than the gap without."], "structure": {"cell": {"a": 6.407, "c": 8.413}, "sites": [["Rb", "2a", 0, 0, 0], ["Rb", "2c", 0, 0.5, 0.25], ["Tl", "2b", 0, 0, 0.5], ["Bi", "2d", 0, 0.5, 0.75], ["O", "8g", 0.1649, 0.2491, 0.6218]], "relaxed_in": "r²SCAN", "starting_structure": "a calculated one from the Alexandria database"}, "values": {"mean_charges_e": {"Rb": 0.84, "Tl": 1.37, "Bi": 1.8, "O": -1.21}, "mean_basin_volumes_Å3": {"Rb": 26.8, "Tl": 21.8, "Bi": 23.1, "O": 18.5}}, "ground_state": {"method": "r²SCAN", "program": "our DFT code", "energy_above_hull_meV_per_atom": 99, "magnetic_order": "none"}, "run_times": {"this_property": ["Our DFT code, r²SCAN single point with Bader charges (8 atoms, 6×6×6 k-mesh): 16 s on 4 vCPUs (Intel Xeon)."]}}